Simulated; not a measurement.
{"material": "amorphous Si₆₁B₃₃H₆ at 2.066 g/cm³", "nominal_atomic_percent": {"B": 33.0, "H": 6.0, "Si": 61.0}, "how_its_cells_were_made": "Learned potentials (NEPs) cooled 6 melts of about 104 atoms (starting temperature 2300 to 2800 K) at 5 to 6.1 K/ps, at the stated density. Of several coolings of each, the amorphous one of lowest energy was annealed by the learned potential PET-MAD. The amorphous ones were 6 from NEP89. VASP, in r²SCAN+rVV10 without spin, then relaxed each glass's atoms at 0 K. Springs hindered gas molecules from forming while it was hot, and where there is Si they also hinder any O from bonding to C or H. The density is an input. So fast a quench leaves far more dangling bonds than a real film has, and the composition may really crystallise or unmix.", "cell": "Number 4 of 6. One cell's values scatter about the glass's.", "atoms_in_the_cell": {"B": 35, "H": 7, "Si": 64}, "structure": {"method": "A learned potential's quench, last relaxed in r²SCAN+rVV10 by our DFT code.", "cubic_cell_side_angstrom": 12.061, "positions_angstrom": {"B": [[7.86, 9.17, 5.68], [9.53, 5.25, 6.44], [8.13, 9.78, 7.34], [8.28, 0.49, 0.05], [4.33, 9.34, 1.33], [6.5, 8.19, 5.25], [9.71, 10.08, 8.23], [6.56, 1.0, 11.87], [6.97, 7.3, 11.34], [2.79, 5.57, 5.45], [9.54, 12.04, 6.12], [7.4, 5.75, 11.62], [5.38, 8.13, 9.16], [4.9, 7.81, 1.67], [7.35, 12.05, 10.63], [9.33, 6.93, 3.7], [1.51, 10.5, 6.75], [5.8, 6.99, 6.24], [8.16, 10.89, 5.91], [8.73, 11.4, 7.53], [6.01, 9.2, 1.52], [9.61, 6.15, 5.02], [1.79, 8.23, 9.31], [8.46, 10.83, 11.34], [6.86, 10.29, 10.61], [3.39, 8.49, 2.44], [8.29, 6.96, 2.43], [6.28, 6.46, 4.67], [6.35, 8.6, 10.45], [4.83, 8.46, 5.91], [8.58, 3.33, 10.36], [7.28, 4.3, 10.66], [5.13, 10.77, 1.59], [10.49, 11.37, 7.39], [3.57, 10.27, 2.44]], "H": [[1.54, 2.42, 6.43], [2.33, 7.95, 2.22], [1.55, 8.31, 10.5], [9.44, 1.16, 5.94], [10.7, 4.62, 6.63], [2.45, 4.48, 5.84], [2.67, 5.82, 4.27]], "Si": [[1.98, 2.33, 0.18], [8.86, 11.13, 1.45], [6.94, 10.48, 2.77], [5.52, 1.48, 7.71], [6.7, 9.6, 8.65], [3.28, 11.56, 10.13], [11.73, 1.89, 11.02], [0.33, 7.23, 8.28], [6.05, 4.88, 9.17], [10.86, 5.92, 11.75], [0.49, 11.68, 1.72], [10.08, 10.13, 10.28], [9.65, 8.39, 5.16], [8.4, 3.13, 4.25], [1.2, 8.95, 5.37], [4.75, 3.26, 3.45], [6.73, 6.81, 8.06], [3.68, 3.13, 10.77], [9.53, 2.2, 11.82], [8.3, 3.64, 6.58], [9.15, 2.61, 8.58], [11.31, 5.13, 5.11], [11.34, 9.43, 3.96], [11.88, 11.69, 10.13], [5.33, 11.41, 11.44], [2.49, 9.92, 8.48], [6.68, 11.65, 4.78], [3.79, 6.87, 6.67], [10.67, 11.56, 4.61], [11.04, 5.51, 9.4], [4.64, 9.73, 7.51], [8.73, 7.14, 0.46], [4.09, 5.42, 10.36], [0.34, 11.8, 7.81], [5.6, 0.74, 1.58], [10.64, 3.31, 3.43], [5.23, 6.28, 0.3], [1.28, 1.92, 7.82], [11.53, 3.09, 8.99], [11.07, 1.02, 2.97], [1.01, 6.61, 6.06], [10.78, 8.34, 11.87], [7.9, 5.01, 1.49], [6.52, 7.79, 3.01], [10.95, 9.9, 1.66], [5.97, 2.91, 11.56], [1.55, 0.03, 11.67], [4.9, 11.78, 6.26], [9.18, 6.43, 8.07], [3.45, 1.62, 8.98], [7.71, 0.7, 8.73], [2.78, 11.23, 5.35], [10.37, 8.36, 7.44], [10.02, 4.05, 1.23], [4.88, 5.02, 5.27], [6.6, 1.7, 3.6], [7.89, 5.47, 3.98], [7.45, 9.19, 0.17], [3.37, 1.72, 2.14], [2.44, 11.78, 3.06], [3.52, 7.22, 8.99], [5.72, 4.2, 1.47], [3.45, 9.04, 4.48], [5.97, 3.75, 7.07]]}}, "density": {"method": "It's an input.", "g_per_cm3": 2.07}, "pressure": {"method": "The static pressure at that density, in r²SCAN+rVV10 by our DFT code.", "known_error": "It was within 1.5 GPa of VASP's in 19 films. It depends on the quench, and isn't a prediction of a deposited film's stress.", "gpa": -3.7}, "thermal_conductivity": {"method": "Calculated by the harmonic theory of Allen and Feldman, in r²SCAN+rVV10 without spin, by our plane-wave PAW DFT code. That relaxed the cell's atoms again at its volume, to 0.003 eV/Å, and found its force constants by perturbation theory, at 500 eV and the k-point (¼, ¼, ¼). They were interpolated to 4×4×4 wavevectors. The long-ranged forces of the Born charges are left out in this cell, where the filled and empty levels at that k-point, which may be a defect's, lie within 0.5 eV, and the levels there are smeared by 0.05 eV. A mode's diffusivity sums its couplings to the others by the heat flux, and we gave that sum's delta function a Gaussian's standard deviation of 1.2 meV, which is four spacings of the lower half of the modes. The modes have Bose–Einstein statistics, and the structure is frozen at every temperature. Anharmonicity, the long free paths of sound waves, any electrons' heat and a film's interfaces are left out.", "known_error": "It failed its check, and can read far too low. For 17 films of silicon nitride, silicon and carbon at room temperature, it gave a median 0.7 of the measured value, and 0.4 to 1.0 for eight in ten. It told them apart no better than one constant does. Hydrogenated silicon came out at a third of the measured value, and a bulk diamond-like carbon at under a tenth. Three carbon films read 0.8 to 1.5 at room temperature, and 0.4 to 0.9 at 100 K.", "cautions": ["Some of these results are doubtful; see the notes after them."], "at_300_k_w_per_m_k": 0.646, "along_x_y_and_z_at_300_k_w_per_m_k": [0.566, 0.671, 0.7], "by_temperature_w_per_m_k": {"100 K": 0.379, "150 K": 0.504, "200 K": 0.576, "250 K": 0.619, "300 K": 0.646, "400 K": 0.676, "500 K": 0.691, "600 K": 0.7}, "notes_on_the_results": {"cautions": ["In this cell, halving or doubling the Gaussian changes the value at 100 K by 15%."]}}, "run_times": ["r²SCAN+rVV10 relaxation, perturbation theory and Allen–Feldman sums in our DFT code (106 atoms): 616 s on 16 vCPUs (AMD EPYC)."]}